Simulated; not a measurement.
{"formula": "La3Cu3Zn8", "space_group": "Immm", "property": "optical response and colour of a metal", "method": {"name": "r²SCAN", "program": "dft", "known_error": "In our tests on 21 metals, its reflectance near 633 nm missed the measured one by 4 percentage points in the median, but by 19 to 28 in copper, TiN and AuAl₂, and in an earlier test by 38 in VN."}, "notes": ["The spectrum is that of independent particles, without local fields or spin–orbit coupling. The free electrons' damping isn't calculated, but taken as 0.1 eV. The transitions between bands are smeared by 0.1 eV, and their lifetimes, which would smooth peaks and dips, are left out.", "A reflectance is a flat surface's at normal incidence, and the colour is that of its mirror reflection in daylight. They and ε are means over polarisations. The film is free-standing and has that mean ε, and the sunlight is AM1.5G. The sphere is far smaller than the wavelength, and a value for a range is a mean over photon energy.", "r²SCAN puts the filled d bands of Cu too high, so any transitions from them begin too low, in a true metal by some tenths of an eV. r²SCAN misplaces the f levels of La, so the transitions from or to them are unreliable.", "The lowest plasmon is taken as the first energy at which ε₁ rises through zero with an ε₂ under 2, or under 5 if that zero is sharp. The strongest peak of energy loss can lie far higher. Over 8 eV ε₁ often grazes zero, so the plasmon can be many eV wide, and another zero could have counted. Its energy hasn't been tested against measurement."], "structure": {"cell": {"a": 4.429, "b": 8.969, "c": 13.076}, "sites": [["La", "2a", 0, 0, 0], ["La", "4i", 0, 0, 0.301], ["Cu", "2d", 0.5, 0, 0.5], ["Cu", "4h", 0, 0.1947, 0.5], ["Zn", "8l", 0, 0.2903, 0.1227], ["Zn", "8l", 0, 0.3541, 0.3398]], "relaxed_in": "r²SCAN", "starting_structure": "a calculated one from the Alexandria database"}, "values": {"unscreened_plasma_energy_of_free_electrons_eV": 3.53, "least_unscreened_plasma_energy_over_polarisations_eV": 2.87, "polarisation_of_plasmon_and_onset": "along a", "lowest_plasmon_eV": 12.71, "interband_onset_eV": null, "reflectance_percent": {"450 nm": 62, "550 nm": 63, "633 nm": 64, "650 nm": 65}, "permittivity_at_633_nm": {"ε1": -9.2, "ε2": 20}, "interband_ε2": {"0.5 eV": 97, "0.75 eV": 78, "1 eV": 52, "1.25 eV": 32, "1.5 eV": 25, "2 eV": 19, "3 eV": 9.0, "5 eV": 7.6}, "plasmonic_quality_−ε1/ε2_at_633_nm": 0.47, "colour_CIELAB": {"L*": 83, "a*": 0, "b*": 1, "C*": 1}, "sunlight_absorbed_by_an_opaque_piece_percent": 33, "daylight_through_a_10_nm_film_percent": 24, "width_of_hyperbolic_range_eV": 0.0, "absorption_of_a_small_sphere_in_water_um2_per_um3": {"400 to 700 nm": 19, "700 to 1350 nm": 4.2}, "mean_interband_ε2_from_800_to_2500_nm": 54}, "ground_state": {"method": "r²SCAN", "program": "dft", "energy_above_hull_meV_per_atom": 57, "magnetic_order": "none"}, "notes_on_the_results": {"notes": ["The free electrons' plasma energy is 3.53 eV (4.3 along a, 2.9 along b and 3.3 along c). The plasmon is given for light polarised along a, where the crystal conducts best. That polarisation's ε₁ first rises through zero at 3.74 eV, but with an ε₂ of 6.5 that is too damped to count as a plasmon. The lowest zero that is sharp, or has little loss, is the plasmon at 12.71 eV.", "Up to 8 eV, the mean ε₂ of the transitions between bands has a local peak of 8.3 at 4.7 eV. For light polarised along a, the ε₂ of the transitions between bands is already over 1 at 0.3 eV, the lowest energy that is looked at, so no onset is given. A clear window, in which it stays under 1 just above the plasmon, is looked for only where the plasmon lies under 5 eV.", "The absorption of a small sphere of it in water has no strong, clear peak between 0.5 and 5 eV, but rises to 70 μm² per μm³ by 5 eV. The sphere's plasmon needs ε₁ near −3.5 and a small ε₂.", "From 4.06 eV to 4.69 eV, ε₁ is negative for one polarisation and positive for another, and that is the widest of several such stretches. But to count as hyperbolic it has to be larger in size than ε₂ in both, and no such range is 0.05 eV wide. Within that stretch it comes nearest at 4.52 eV, where ε is 2.4 + 8.5i along a, −2.2 + 7.1i along b and −1.3 + 7.1i along c."]}, "run_times": {"this_property": ["r²SCAN single point with independent-particle optics (14 atoms, 288 k-points, 144-point k-mesh for the optics, 207 bands, k·p interpolation between the k-points): 54 s on 16 vCPUs (AMD EPYC)."]}}